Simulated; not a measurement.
{"formula": "Sr6AlRu2O12", "space_group": "C2/m", "property": "Mössbauer parameters", "of": {"nucleus": "99Ru"}, "method": {"name": "r²SCAN", "program": "dft", "known_error": "In our tests its isomer shifts missed 11 measured ones by 0.06 mm/s on average, of a range of 1.9."}, "notes": ["The parameters are for atoms at rest. Velocities are for the γ ray of 89.4 keV. The coupling is eQVzz, for the excited level's tabulated quadrupole moment Q of +231 mb (Stone, IAEA, INDC(NDS)-0833, 2021).", "The hyperfine field rests on the calculated magnetic order, leaves out its orbital and dipolar parts, which can be as large, and isn't given as a value. In our tests on two oxides, with parallel spins, it was 0.9 and 2.9 times the measured one.", "The isomer shift is against Ru metal, from the density at the nucleus by a straight line that is fitted to the measured shifts of 11 sites. Four of those are complex ions, which we calculated in salts of our own choice. We haven't compared this nucleus's calculated couplings with measured ones.", "The gradients are those of the magnetic state, whose order, uneven filling of the orbitals or slight distortion can give a site a gradient or an asymmetry that the structure's symmetry forbids.", "The gradient at Ru depends on how its open d shell is filled, which spin–orbit coupling, left out here, can change. In our tests on four salts of Fe with nearly degenerate d orbitals, the splittings were mostly 1.6 to 3 times too large.", "Where the asymmetry is near 1, the signs and Vzz's axis say little.", "The remaining notes are on the crystal's structure and ground state.", "Without a U, r²SCAN can turn an insulating oxide or halide with moments into a metal.", "r²SCAN can give a metal moments that are too large, or that the real one lacks, and can choose the wrong order."], "caution": "Some of these results are doubtful; see the notes after them.", "values": {"sites": {"Ru": {"isomer_shift_mm_per_s": -0.11, "quadrupole_coupling_mm_per_s": 0.21, "Vzz_1e21_V_per_m2": 2.68, "asymmetry": 0.92, "Vzz_axis": "towards a neighbouring O", "contact_hyperfine_field_T": null}}}, "structure": {"cell": {"a": 16.469, "b": 5.469, "c": 6.824, "beta": 113.68}, "sites": [["Sr", "4i", 0.1144, 0, 0.7065], ["Sr", "4i", 0.2106, 0, 0.2863], ["Sr", "4i", 0.4521, 0, 0.7139], ["Al", "2a", 0, 0, 0], ["Ru", "4i", 0.3353, 0, 0.0003], ["O", "4e", 0.25, 0.25, 0], ["O", "4i", 0.0519, 0, 0.3106], ["O", "4i", 0.2807, 0, 0.681], ["O", "4i", 0.3868, 0, 0.3183], ["O", "8j", 0.0816, 0.2475, -0.0004]], "relaxed_in": "r²SCAN", "starting_structure": "a guess, made by putting other elements into another crystal's structure, and relaxing or resizing it with learned potentials"}, "ground_state": {"method": "r²SCAN", "program": "dft", "energy_above_hull_meV_per_atom": 1, "magnetic_order": "antiferromagnetic", "kind_of_order_is_decided_in_this_method": false}, "notes_on_the_results": {"notes": ["At Ru, a coarser mesh of k-points changes the quadrupole coupling by 0.02 mm/s.", "At Ru the calculation gives a contact hyperfine field of size 41.0 T.", "By Löwdin's projections, Ru's d orbitals hold 6.12 electrons, and dxy + dx²−y² − (dxz + dyz)/2 − dz² is +0.09, with z along the axis of Vzz. These counts move charge from anions to cations, so they compare only between sites with like neighbours, and to about 0.03 electron. A positive imbalance makes Vzz more positive, but uneven p orbitals, which aren't counted, often outweigh it.", "The remaining notes are on the crystal's structure and ground state.", "The magnetic order is undecided, since the lowest states are too close to rank with confidence.", "The ground state leaves out spin–orbit coupling, which is strong on Ru, and can change or remove the moments, and with them the order and any gap."]}, "run_times": {"this_property": ["r²SCAN single point with electric field gradients, 2 runs (42 atoms, spin-polarised): 51 s (100 k-points) and 86 s (192 k-points) on 16 vCPUs (AMD EPYC).", "r²SCAN single point (42 atoms, 168 k-points, spin-polarised): 1.9 min on 16 vCPUs (AMD EPYC).", "Together these used 67 vCPU-minutes."]}}